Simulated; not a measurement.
{"formula": "Ti2WGa", "space_group": "P4/mmm", "property": "relaxed structure and formation energy", "method": {"name": "r²SCAN", "program": "our DFT code", "known_error": "On alloys and other crystals with few anions or none in our tests, it missed measured formation enthalpies by 0.05 eV per atom and volumes by 1.5% on average. Its competing phases and elements may have used one too. Put on one zero, their energies agreed within 0.13 meV per atom in nine of ten, but about one magnetic run in fifty ended in another state."}, "notes": ["A learned potential took the relaxation's first steps, and DFT finished it. No distortion of lower symmetry was looked for, except any that an order of spins or orbitals brings, so the crystal may be unstable against one.", "The values with spin–orbit coupling rest on a further run, with no atom moved. All the others leave it out. In our tests on six compounds, our DFT code and VASP differed by 0.01 eV per atom on average in the coupling's effect on the formation energy.", "The hull is built from a list of measured and predicted phases of these elements, in the same method. Most of those were relaxed by a learned potential and then loosely by DFT, which in a few left the potential's cell as it was.", "In our tests the cohesive energies of 22 transition metals missed by 0.4 eV per atom on average, and a compound carries its elements' errors in proportion.", "The states at the Fermi level are averaged over about 0.1 eV.", "The formation energy is relative to ω-Ti (lower in r²SCAN than its usual form), bcc W and α-Ga."], "caution": "Some of these results are doubtful; see the notes after them.", "structure": {"cell": {"a": 3.245, "c": 6.001}, "sites": [["Ti", "2g", 0, 0, 0.2424], ["W", "1c", 0.5, 0.5, 0], ["Ga", "1d", 0.5, 0.5, 0.5]], "relaxed_in": "r²SCAN", "before_relaxation": {"source": "a calculated one from the Open Quantum Materials Database", "space_group": "P4/mmm", "cell": {"a": 3.252, "c": 6.012}, "sites": [["Ti", "2g", 0, 0, 0.2424], ["W", "1c", 0.5, 0.5, 0], ["Ga", "1d", 0.5, 0.5, 0.5]]}}, "values": {"formation_energy_eV_per_atom": -0.346, "energy_above_hull_meV_per_atom": 21, "cohesive_energy_eV_per_atom": 5.39, "band_gap_eV": 0.0, "states_at_fermi_level_per_eV_per_atom": 0.52, "unenhanced_sommerfeld_coefficient_mJ_per_K2_per_mol_of_atoms": 1.23, "density_g_per_cm3": 9.18, "volume_Å3_per_atom": 15.8, "magnetic_order": "none", "formation_energy_with_spin_orbit_eV_per_atom": -0.335, "band_gap_with_spin_orbit_eV": 0.0, "states_at_fermi_level_with_spin_orbit_per_eV_per_atom": 0.57, "dimensions_of_bonding": 3, "is_polar": false, "nearest_neighbours_Å": {"Ti–W": 2.72, "Ti–Ga": 2.77}, "neighbours": {"Ti": "4 W at 2.72 Å, 4 Ga at 2.77 Å and 6 Ti (1 at 2.91, 1 at 3.09 and 4 at 3.25 Å)", "W": "8 Ti at 2.72 Å, 2 Ga at 3.00 Å and 4 W at 3.25 Å", "Ga": "8 Ti at 2.77 Å, 2 W at 3.00 Å and 4 Ga at 3.25 Å"}, "lowest_mixture_of_other_formulas": [{"formula": "Ti5Ga3", "space_group": "I4/mcm", "share_of_atoms": 0.5, "formation_energy_eV_per_atom": -0.507, "structure_is_from": "the Materials Project"}, {"formula": "TiW4", "space_group": "R-3m", "share_of_atoms": 0.312, "formation_energy_eV_per_atom": -0.085, "structure_is_from": "our own calculations"}, {"formula": "Ti2Ga", "space_group": "P6_3/mmc", "share_of_atoms": 0.188, "formation_energy_eV_per_atom": -0.46, "structure_is_from": "the Materials Project"}], "energy_above_that_mixture_meV_per_atom": 21}, "notes_on_the_results": {"notes": ["Learned potentials relaxed some other structures of this formula and put them higher, and DFT didn't calculate them, so one may still be lower. The nearest is in space group Fm-3m, and is estimated to lie about 55 meV per atom higher.", "The relaxed crystal is itself among the listed phases, one from OQMD.", "No lower state came from starting with parallel or opposed spins."]}, "run_times": {"relaxation_and_ground_state": ["The learned potential PET-MAD, first guess at the structure, which DFT may not use (4 atoms): 13 s on 4 vCPUs (AMD EPYC).", "Our DFT code, r²SCAN single point, 11 runs: from 3 s (4 atoms, 150 k-points, spin-polarised) to 17 s (8 atoms, 256 k-points, spin-polarised, light settings) on 4 vCPUs, summing to 90 s.", "Our DFT code, r²SCAN relaxation, 2 runs (4 atoms): 16 s (576 k-points, 6 steps) and 19 s (3,200 k-points, 5 steps) on 4 vCPUs (Intel Xeon).", "Our DFT code, r²SCAN single point with band energies (4 atoms, 720 k-points, bands at 306 k-points): 10 s on 4 vCPUs (Intel Xeon Platinum 8259CL).", "Our DFT code, r²SCAN single point with density of states (4 atoms, 2,250 k-points): 10 s on 4 vCPUs (Intel Xeon 6975P-C).", "Our DFT code, r²SCAN+SOC single point with density of states (4 atoms, 2,250 k-points): 18 s on 4 vCPUs (AMD EPYC 9R45).", "Together these used 12 vCPU-minutes."]}}